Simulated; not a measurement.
{"formula": "Mn3Fe3Te2O16", "space_group": "P1", "property": "magnetic ordering temperature, exchange couplings and magnons", "method": {"name": "r²SCAN linear response, with a classical Monte Carlo", "program": "The DFT code and UppASD 6.0.2"}, "notes": ["These values belong to the calculated collinear order, which may well not be the real one, and another order would have others.", "The spins are turned slightly, with all the electrons free to relax, and the energy is mapped on E = −Σ J e·e over pairs of unit vectors, so a positive J favours parallel spins.", "The response leaves out the U with which the crystal was relaxed.", "The model leaves out anisotropy, which can hold a collinear order against a small gain.", "The Curie–Weiss temperature is much rougher than an ordering temperature, and can have the wrong sign where couplings compete.", "A coupling's neighbours are the number of such pairs that an atom of its first site has, on average.", "An element's sites are numbered as they come in the structure.", "The values leave out spin–orbit coupling.", "The remaining notes are on the crystal's structure and ground state.", "In our tests on oxides, the gap in r²SCAN with a U missed measured ones by 0.5 eV on average, and was about as often too wide as too narrow.", "r²SCAN+U can choose the wrong magnetic order, or give one to a crystal that really has none."], "caution": "Some of these results are doubtful; see the notes after them.", "structure": {"cell": {"a": 5.883, "b": 5.925, "c": 9.127, "alpha": 91.4, "beta": 90.98, "gamma": 119.55}, "sites": [["Mn", "1a", 0, 0, 0], ["Mn", "1a", 0.009, 0.5078, 0.0051], ["Mn", "1a", 0.181, 0.3374, 0.5047], ["Fe", "1a", 0.4994, 0.0099, 0.0052], ["Fe", "1a", 0.6752, 0.8297, 0.5043], ["Fe", "1a", 0.6768, 0.336, 0.5007], ["Te", "1a", 0.1676, 0.8228, 0.2813], ["Te", "1a", 0.5, 0.5044, 0.7813], ["O", "1a", 0.012, 0.9859, 0.3937], ["O", "1a", 0.0197, 0.5118, 0.3947], ["O", "1a", 0.146, 0.8166, 0.9055], ["O", "1a", 0.1871, 0.3581, 0.8909], ["O", "1a", 0.2996, 0.1078, 0.1458], ["O", "1a", 0.3061, 0.674, 0.135], ["O", "1a", 0.342, 0.6325, 0.6351], ["O", "1a", 0.3437, 0.2099, 0.6372], ["O", "1a", 0.488, 0.9835, 0.3912], ["O", "1a", 0.4839, 0.4839, 0.4012], ["O", "1a", 0.6555, 0.8249, 0.8915], ["O", "1a", 0.6583, 0.3444, 0.8946], ["O", "1a", 0.7862, 0.6409, 0.648], ["O", "1a", 0.8536, 0.1834, 0.0921], ["O", "1a", 0.8596, 0.1781, 0.5935], ["O", "1a", 0.8709, 0.6516, 0.1423]], "relaxed_in": "r²SCAN+U (U = 1.7 eV on Mn and 2.5 eV on Fe)", "starting_structure": "a calculated one from the Alexandria database"}, "values": {"curie_temperature_K": null, "mean_field_temperature_K": null, "curie_weiss_temperature_K": -258, "model_keeps_the_order": false, "magnon_bandwidth_meV": null, "mean_spins_with_what_they_induce_μB": {"Mn1": 3.91, "Mn2": 2.99, "Mn3": 2.88, "Fe1": 4.88, "Fe2": 4.93, "Fe3": 4.93}, "chief_couplings": [{"pair": "Mn1–Fe1", "distance_Å": 2.91, "neighbours": 1, "spins": "opposed", "J_meV": -32.8}, {"pair": "Mn1–Fe1", "distance_Å": 2.98, "neighbours": 1, "spins": "opposed", "J_meV": -14.8}, {"pair": "Mn3–Fe3", "distance_Å": 2.92, "neighbours": 1, "spins": "opposed", "J_meV": -14.8}, {"pair": "Fe2–Fe3", "distance_Å": 2.93, "neighbours": 1, "spins": "parallel", "J_meV": -14.8}, {"pair": "Fe2–Fe3", "distance_Å": 3.0, "neighbours": 1, "spins": "parallel", "J_meV": -23.6}, {"pair": "Mn3–Fe2", "distance_Å": 2.93, "neighbours": 1, "spins": "opposed", "J_meV": -15.9}, {"pair": "Mn3–Fe2", "distance_Å": 3.01, "neighbours": 1, "spins": "opposed", "J_meV": -10.6}, {"pair": "Mn1–Mn2", "distance_Å": 2.94, "neighbours": 1, "spins": "parallel", "J_meV": 11.0}, {"pair": "Mn2–Fe1", "distance_Å": 2.95, "neighbours": 1, "spins": "opposed", "J_meV": -15.6}, {"pair": "Fe1–Fe2", "distance_Å": 6.43, "neighbours": 1, "spins": "opposed", "J_meV": -3.1}, {"pair": "Fe1–Fe2", "distance_Å": 6.47, "neighbours": 1, "spins": "opposed", "J_meV": -2.9}]}, "ground_state": {"method": "r²SCAN+U", "program": "dft", "energy_above_hull_meV_per_atom": 106, "magnetic_order": "ferrimagnetic", "kind_of_order_is_decided_in_this_method": false}, "notes_on_the_results": {"notes": ["In this calculation it is an insulator. The moments on O4 (0.10 μB), O7 (0.13 μB), O8 (0.11 μB), O9 (0.20 μB), O10 (0.23 μB), O13 (0.22 μB) and O15 (0.24 μB) count as induced, and not as spins. Induced moments are by Hirshfeld's partitioning.", "All of one atom's couplings add up to: Mn1 +65.5, Mn2 +40.2, Mn3 +55.6, Fe1 +79.1, Fe2 −13.6, Fe3 −16.6 meV. In such a sum each counts as positive where it favours this order. The model fades them out between 7 and 14 Å, and each sum is of the faded ones, though the chief couplings are given whole. Couplings that aren't listed change these sums markedly. In the model, parallel spins lie 47 meV per spin above this order, with the structure held.", "Cooled in UppASD, the model ends in a spiral or canted state, 7.6 meV per spin below this order. That gain is 30.3% of the cooled state's energy. In that state the Fe2–Fe3 pairs at 2.93 Å that are parallel in this order have a mean cosine of −0.81, and the Fe2–Fe3 pairs at 3.00 Å that are parallel in this order have a mean cosine of −0.81.", "In a classical Monte Carlo (UppASD) the cooled state orders at 80 K, against 237 K in mean field. Since that state isn't the collinear order that was calculated, neither of its temperatures is given as a value. Couplings from small turns may not hold so far from the calculated order, so they suggest only that turning some spins would lower it. In a ferrimagnet the Curie–Weiss temperature describes only the susceptibility far above the transition, and says little about the transition itself.", "The response is on a k-mesh of 108 points, with a smearing of 0.05 eV.", "With the same couplings, quantum spins that all had one S would have mean-field and Curie–Weiss temperatures (S + 1)/S times as large as these classical ones. But the model's moments differ in size, and if the real spins do too, no such factor holds.", "For Cr, Mn, Fe and Ni, r²SCAN's couplings are usually too strong (judging by Alaei et al., arXiv:2504.15764). Classical spins order too low, which partly hides that in the temperature.", "The remaining notes are on the crystal's structure and ground state.", "The magnetic order is undecided, since the lowest states are too close to rank with confidence.", "The gap depends on the order: in r²SCAN+U and on the same k-points, another state, with opposed spins and no net moment, has a gap that is 0.09 eV narrower."]}, "run_times": {"this_property": ["r²SCAN single point (24 atoms, 75 k-points, spin-polarised, light settings): 45 s on 16 vCPUs (Intel Xeon).", "r²SCAN single point with exchange couplings (24 atoms, 108 k-points, spin-polarised): 11 min on 16 vCPUs (Intel Xeon).", "UppASD, classical Heisenberg Monte Carlo temperature scan with the model's ground state (6 spins and 735 couplings per cell, supercells of some thousands of spins): 4.5 min on 2 vCPUs (AMD EPYC).", "Together these used 3.3 vCPU-hours."]}}